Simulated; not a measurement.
{"formula": "La2Rh2AsPO2", "space_group": "P4mm", "property": "band gap", "method": {"name": "HSE06, without phonons or spin–orbit coupling", "program": "dft", "known_error": "In our tests HSE06 left no gap in two magnets that are measured to have one of about 1 eV or more."}, "notes": ["The calculation keeps the crystal's symmetry, so it could miss a gap that needs orbitals or charges to order, or atoms to pair.", "Spin–orbit coupling, which is left out, can open a gap in a partly filled 4d or 5d shell.", "An atomic sphere holds only a third to three quarters of a 4d or 5d ion's spin."], "caution": "The crystal's structure or ground state is in some doubt; see the notes after the results.", "structure": {"cell": {"a": 4.08, "c": 8.586}, "sites": [["La", "1a", 0, 0, 0], ["La", "1b", 0.5, 0.5, 0.284], ["Rh", "2c", 0.5, 0, 0.6535], ["As", "1a", 0, 0, 0.4927], ["P", "1b", 0.5, 0.5, 0.785], ["O", "2c", 0.5, 0, 0.1424]], "relaxed_in": "r²SCAN", "starting_structure": "a calculated one from the Open Quantum Materials Database"}, "values": {"band_gap_eV": 0.0, "sizes_of_the_largest_moments_within_atomic_spheres_μB": {"Rh": 0.31}}, "ground_state": {"method": "r²SCAN", "program": "dft", "energy_above_hull_meV_per_atom": 0, "band_gap_eV": 0.0, "magnetic_order": "ferromagnetic", "kind_of_order_is_decided_in_this_method": false}, "notes_on_the_results": {"notes": ["Neither spin has a gap at the Fermi level in HSE06.", "The remaining notes are on the crystal's structure and ground state.", "The magnetic order is undecided, since the lowest states are too close to rank with confidence. DFT often gives a metal weak moments that the real one lacks, so this one's may not be real."]}, "run_times": {"this_property": ["HSE06 single point with band energies (8 atoms, 128 k-points, bands at 2 k-points, spin-polarised): 2.5 min on 16 vCPUs (AMD EPYC).", "PBEsol+U single point (8 atoms, 16 k-points, spin-polarised): 9 s on 4 vCPUs (AMD EPYC).", "HSE06 single point (8 atoms, 128 k-points, spin-polarised): 90 s on 16 vCPUs (AMD EPYC).", "Together these used 65 vCPU-minutes."]}}